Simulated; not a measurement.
{"formula": "LuCuO2", "space_group": "R-3m", "property": "dielectric response", "method": {"name": "r²SCAN perturbation theory, at 0 K", "program": "dft", "known_error": "In our tests against measurements, in r²SCAN, electronic permittivities under 5, in transition metals' compounds, were typically 10% off (4 crystals), and static ones under 20 were 4% off (85, mostly measured at room temperature)."}, "notes": ["Our six compounds of Cu had electronic permittivities 15 to 38% too high.", "The indices and the reflectance, at normal incidence, hold well below the gap and above the vibrations, and the polarisability is by Clausius and Mossotti's relation. A single permittivity is a mean over directions, and the single index and the reflectance follow from the mean electronic permittivity. The principal indices are listed lowest first, and the birefringence is their spread.", "Tensors have x along a and y in the plane of a and b, and a Born tensor is that of the atom at its site's listed position, with a row for each direction of the field.", "The listed frequencies are harmonic, at Γ and transverse, with each degenerate set given once. Stability away from Γ wasn't calculated.", "The remaining notes are on the crystal's structure and ground state.", "r²SCAN binds monovalent Cu in oxides too weakly against divalent Cu and the metal, by about 0.1 eV for each Cu atom in our test against measurement. So it makes Cu₂O unstable against CuO and Cu, though the real one is stable.", "r²SCAN puts Cu's and Ag's filled d levels too high, so such a compound's gap is typically 0.8 to 1.5 eV too narrow, and can close."], "values": {"static_permittivity": 10.5, "electronic_permittivity": 4.8, "ionic_permittivity": 5.72, "refractive_index": 2.19, "principal_refractive_indices": [2.07, 2.248, 2.248], "birefringence": 0.178, "reflectance_below_the_gap": 0.139, "electronic_polarisability_Å3_per_formula_unit": 7.72, "static_permittivity_tensor": [[12.0, 0, 0], [0, 12.0, 0], [0, 0, 7.62]], "electronic_permittivity_tensor": [[5.05, 0, 0], [0, 5.05, 0], [0, 0, 4.29]], "born_charges_e": [{"site": "Lu", "mean": 3.88, "tensor": [[4.17, 0, 0], [0, 4.17, 0], [0, 0, 3.29]]}, {"site": "Cu", "mean": 0.52, "tensor": [[0.08, 0, 0], [0, 0.08, 0], [0, 0, 1.4]]}, {"site": "O", "mean": -2.2, "tensor": [[-2.13, 0, 0], [0, -2.13, 0], [0, 0, -2.35]]}], "infrared_active_frequencies_cm-1": [113, 225, 318, 618], "permittivity_that_each_adds": [1.01, 0.61, 3.6, 0.5], "other_optical_frequencies_cm-1": [396, 691], "highest_polar_longitudinal_frequency_cm-1": 722}, "structure": {"cell": {"a": 3.427, "c": 17.074}, "sites": [["Lu", "3a", 0, 0, 0], ["Cu", "3b", 0, 0, 0.5], ["O", "6c", 0, 0, 0.3937]], "relaxed_in": "r²SCAN", "starting_structure": "a calculated one, made by putting other elements into a structure from the Materials Project or the Crystallography Open Database and relaxing it with the learned potential PET-OMat"}, "ground_state": {"method": "r²SCAN", "program": "dft", "energy_above_hull_meV_per_atom": 31, "magnetic_order": "none"}, "notes_on_the_results": {"notes": ["Of the 5.72 that the ions add to the mean permittivity, 3.60 comes from the vibration at 318 cm⁻¹ (kinetic energy 88% O), 1.01 from that at 113 cm⁻¹ (73% Cu and 27% Lu) and 0.61 from that at 225 cm⁻¹ (51% Cu, 35% Lu and 14% O). The polar vibrations' mean frequency, weighted by what each adds and taken over inverse squares, is 211 cm⁻¹.", "The lowest optical vibration's kinetic energy is 73% Cu and 27% Lu, and the highest one's 100% O.", "The structure's symmetry forbids piezoelectricity."]}, "run_times": {"this_property": ["r²SCAN DFPT Γ-point phonons, permittivity and Born charges with their ground state (4 atoms, 256 k-points, further k-points of its own for the field's response): 22 s on 4 vCPUs (AMD EPYC)."]}}